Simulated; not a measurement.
{"formula": "Fe5Co3", "space_group": "P4/mmm", "property": "electric field gradients and quadrupole couplings", "method": {"name": "r²SCAN", "program": "dft", "known_error": "In our tests on 74 crystals, none a known magnet or with a U, 83 quadrupole couplings lay typically 10% from the measured ones, but small ones can be far off, and in four salts with nearly degenerate d orbitals Fe's Mössbauer splittings were mostly 1.6 to 3 times too large."}, "notes": ["The gradients are for atoms at rest. Vzz is the tensor's principal value of largest size. A coupling is the size of eQVzz/h, for the isotope's tabulated quadrupole moment Q (Stone, IAEA, INDC(NDS)-0833, 2021). A site's number counts its element's sites in the structure's order.", "The gradients are those of the magnetic state, whose order, uneven filling of the orbitals or slight distortion can give a site a gradient or an asymmetry that the structure's symmetry forbids. Where it makes a site's atoms differ, the largest is given. An NQR line leaves out the hyperfine field of that order, which would split it.", "The remaining notes are on the crystal's structure and ground state.", "r²SCAN puts the magnetic metals Cr, Fe and Co too low in energy beside many of their compounds, so one that has been made can seem unstable, most of all where that element is among its competing phases.", "r²SCAN can give a metal moments that are too large, or that the real one lacks, and can choose the wrong order."], "caution": "Some of these results are doubtful; see the notes after them.", "values": {"sites": {"Fe1": {"Vzz_1e21_V_per_m2": 0.11, "asymmetry": 0.0}, "Fe2": {"Vzz_1e21_V_per_m2": 0.2, "asymmetry": 0.0}, "Fe3": {"Vzz_1e21_V_per_m2": 0.41, "asymmetry": 0.0}, "Co1": {"Vzz_1e21_V_per_m2": 0.02}, "Co2": {"Vzz_1e21_V_per_m2": 0.01}}}, "structure": {"cell": {"a": 2.83, "c": 11.454}, "sites": [["Fe", "1a", 0, 0, 0], ["Fe", "2g", 0, 0, 0.2472], ["Fe", "2h", 0.5, 0.5, 0.3772], ["Co", "1b", 0, 0, 0.5], ["Co", "2h", 0.5, 0.5, 0.1237]], "relaxed_in": "r²SCAN", "starting_structure": "a calculated one from the Alexandria database"}, "ground_state": {"method": "r²SCAN", "program": "dft", "energy_above_hull_meV_per_atom": 2, "magnetic_order": "ferromagnetic"}, "notes_on_the_results": {"notes": ["At Co1, a coarser mesh of k-points changes the gradient by 102%.", "At Co2, a coarser mesh of k-points changes the gradient by 37%.", "By Löwdin's projections, Co1's d orbitals hold 7.77 electrons, and dxy + dx²−y² − (dxz + dyz)/2 − dz² is 0.00, with z along the axis of Vzz; Co2's d orbitals hold 7.78 electrons, and dxy + dx²−y² − (dxz + dyz)/2 − dz² is 0.00, with z along the axis of Vzz. These counts move charge from anions to cations, so they compare only between sites with like neighbours, and to about 0.03 electron. A positive imbalance makes Vzz more positive, but uneven p orbitals, which aren't counted, often outweigh it.", "At Fe1, Fe2 and Fe3, a coarser mesh of k-points may change the gradient by up to a quarter, or by 0.04 × 10²¹ V/m² where it is small.", "At Co1 the asymmetry comes out as 0.00, with Vzz along c, and 59Co's coupling and highest NQR line as 0.164 and 0.035 MHz. Only Vzz is given as a value, and it shows only that the gradient is near zero, since in a metal so small a one may be mostly the k-mesh's noise.", "At Co2 the asymmetry comes out as 0.00, with Vzz along c, and 59Co's coupling and highest NQR line as 0.149 and 0.032 MHz. Only Vzz is given as a value, and it shows only that the gradient is near zero, since in a metal so small a one may be mostly the k-mesh's noise."]}, "run_times": {"this_property": ["r²SCAN single point with electric field gradients, 2 runs (8 atoms, spin-polarised): 42 s (1,936 k-points) and 96 s (4,000 k-points) on 16 vCPUs (Intel Xeon).", "r²SCAN single point (8 atoms, 864 k-points, spin-polarised): 94 s on 4 vCPUs (Intel Xeon).", "Together these used 43 vCPU-minutes."]}}